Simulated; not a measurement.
{"material": "amorphous Al₀.₉La₀.₁O₁.₅ on Ge₇Sn", "family": "amorphous insulators on silicon, germanium and other cubic channels", "design": {"channel": "Ge7Sn", "host": "Al", "guest": "La", "share": 0.1, "nitrogen": 0}, "what": "one periodic stack of amorphous Al₀.₉La₀.₁O₁.₅ and Ge₇Sn(001), with two interfaces", "formula": "Al54La6Sn12Ge76O106", "method": "A stack is periodic, with two abrupt interfaces on Ge₇Sn(001), and has no native oxide, interlayer, hydrogen or fixed charge. The insulator has just enough extra anions to take the electrons of the faces' cut bonds. The channel is an unstrained, ordered cell of eight atoms, and not a random alloy. The insulator was melted and quenched between the faces by the learned potential PET-MAD, with every mass set to 25 u, under restraints that keep the channel whole, its back bonds free of anions, the anions apart and the film unpolarised. Then r²SCAN relaxed it for up to about eight steps at one k-point, with the channel's inner planes held, and lined up the two sides by the potentials at their atoms. The insulator's edges are medians over 6 cells of the glass alone, which PET-MAD quenched and r²SCAN relaxed. They are from PBE0 with 1/ε∞ of exact exchange, in one snapshot of PET-MAD's zero-point and 300 K vibrations. The channel's edges are HSE06's at r²SCAN's lattice, with the valence edge raised as spin–orbit coupling raises r²SCAN's. The code is our DFT code, but for the channel's lattice and spin–orbit shift and the glass's ε∞, which are VASP's.", "check_against_measurements": {"summary": "This method failed its check, against internal photoemission from one group on 12 channels and photoemission from seven groups on silicon. Between channels, a change in the insulator's conduction edge over the channel's valence edge was 0.68 eV off (root mean square), where 0.5 was allowed and predicting no change gives 0.70. A change of insulator was 0.69 eV off for electrons, against 0.64, and 0.87 for holes, against 0.92. Without silica, both were about twice as far off as predicting no change. Against internal photoemission, the conduction edges of insulators other than silica lay 0.5 eV too low on silicon, on average, and 0.5 eV too high on germanium. Barriers for holes were 0.7 eV too high on average, and Al₂O₃'s and HfO₂'s on silicon 0.9 to 2.3 eV too high. Nine of the alloy channels weren't compared, SiGe among them. The channel's gap, which the barrier for electrons subtracts, is unchecked, as are the density, the permittivity and the bonds.", "properties": {}}, "caveats": ["The potential feels no long-range field, and it sets where the ions near the interface end up, and so the interface's dipole. Melting eight pairs again in r²SCAN moved their mean barriers by up to 0.7 eV, and the standard errors leave that out.", "A stack has a gap if r²SCAN gives it over 0.3 eV at its one k-point. The others are averaged in, and the mean is unsound if they are the majority.", "By our own rule, a cell is partly crystallised if its cations' strongest Bragg peak is over half a perfect crystal's. Glassy ones have 0.15 to 0.4 of it, and some lie between.", "The hybrid's gaps of these glasses can miss those of real films by about 2 eV either way. Silica's is 9.9 eV against a measured 8.9 (Afanas'ev and Stesmans, 2000)."], "caution": "Some of these results are doubtful; see the notes after them.", "against_photoemission": "This very pair wasn't compared. In the check's Al₂O₃ on Ge₇Sn, the insulator's conduction edge over the channel's valence edge is within 0.1 eV of one group's measured value, and the barrier for holes is 0.97 eV above what follows from that group's gap of the insulator. This design may miss by another amount.", "this_stack": {"electron_barrier_ev": null, "hole_barrier_ev": null, "r2scan_gap_at_one_k_point_ev": 0.18}, "mean_of_all_stacks": {"electron_barrier_ev": null, "hole_barrier_ev": null, "percent_with_a_gap": 30.0}, "partly_crystallised": false, "strongest_bragg_peak_of_the_cations": 0.194, "mean_atom_of_the_channel_faces": {"bonds_to_insulator_anions": 2.0, "bonds_to_insulator_cations": 0.125, "bonds_along_the_face": 0.125, "share_with_under_four_bonds": 0.062}, "largest_force_left_ev_angstrom": 0.12, "quench_ps": 14.1, "structure_from_learned_potential": {"lattice_angstrom": [[11.592, 0.0, 0.0], [0.0, 11.592, 0.0], [0.0, 0.0, 31.215]], "sites_fractional": [["Ge", 0.9273, 0.9377, 0.4788], ["Ge", 0.115, 0.2958, 0.5472], ["Ge", 0.0703, 0.4601, 0.4622], ["Ge", 0.2292, 0.7991, 0.4702], ["Ge", 0.4459, 0.9937, 0.468], ["Ge", 0.7326, 0.2845, 0.4729], ["Ge", 0.5279, 0.5289, 0.4655], ["Ge", 0.7311, 0.7338, 0.4578], ["Ge", 0.1599, 0.3343, 0.4104], ["Sn", 0.3317, 0.1604, 0.423], ["Ge", 0.091, 0.8839, 0.4196], ["Sn", 0.3481, 0.6323, 0.4291], ["Ge", 0.6182, 0.382, 0.4163], ["Sn", 0.8649, 0.1285, 0.4304], ["Ge", 0.6012, 0.8769, 0.4188], ["Sn", 0.8947, 0.5963, 0.4238], ["Ge", 0.9984, 0.2414, 0.3728], ["Ge", 0.2377, 0.9985, 0.3738], ["Ge", 0.9968, 0.7442, 0.3721], ["Ge", 0.2499, 0.4956, 0.3714], ["Ge", 0.4949, 0.2502, 0.3732], ["Ge", 0.7416, 0.9983, 0.3756], ["Ge", 0.4895, 0.7446, 0.373], ["Ge", 0.7493, 0.496, 0.3714], ["Ge", 0.125, 0.125, 0.3265], ["Ge", 0.375, 0.375, 0.3265], ["Ge", 0.125, 0.625, 0.3265], ["Ge", 0.375, 0.875, 0.3265], ["Ge", 0.625, 0.125, 0.3265], ["Ge", 0.875, 0.375, 0.3265], ["Ge", 0.625, 0.625, 0.3265], ["Ge", 0.875, 0.875, 0.3265], ["Ge", 0.0041, 0.9959, 0.2816], ["Ge", 0.2459, 0.2541, 0.2816], ["Ge", 0.0041, 0.4959, 0.2816], ["Ge", 0.2459, 0.7541, 0.2816], ["Ge", 0.5041, 0.9959, 0.2816], ["Ge", 0.7459, 0.2541, 0.2816], ["Ge", 0.5041, 0.4959, 0.2816], ["Ge", 0.7459, 0.7541, 0.2816], ["Ge", 0.125, 0.375, 0.2336], ["Sn", 0.375, 0.125, 0.2336], ["Ge", 0.125, 0.875, 0.2336], ["Sn", 0.375, 0.625, 0.2336], ["Ge", 0.625, 0.375, 0.2336], ["Sn", 0.875, 0.125, 0.2336], ["Ge", 0.625, 0.875, 0.2336], ["Sn", 0.875, 0.625, 0.2336], ["Ge", 0.0041, 0.2541, 0.1857], ["Ge", 0.2459, 0.9959, 0.1857], ["Ge", 0.0041, 0.7541, 0.1857], ["Ge", 0.2459, 0.4959, 0.1857], ["Ge", 0.5041, 0.2541, 0.1857], ["Ge", 0.7459, 0.9959, 0.1857], ["Ge", 0.5041, 0.7541, 0.1857], ["Ge", 0.7459, 0.4959, 0.1857], ["Ge", 0.125, 0.125, 0.1408], ["Ge", 0.375, 0.375, 0.1408], ["Ge", 0.125, 0.625, 0.1408], ["Ge", 0.375, 0.875, 0.1408], ["Ge", 0.625, 0.125, 0.1408], ["Ge", 0.875, 0.375, 0.1408], ["Ge", 0.625, 0.625, 0.1408], ["Ge", 0.875, 0.875, 0.1408], ["Ge", 0.0053, 0.9938, 0.0976], ["Ge", 0.2497, 0.2516, 0.0932], ["Ge", 0.0047, 0.5002, 0.0985], ["Ge", 0.2501, 0.7526, 0.0965], ["Ge", 0.5101, 0.9919, 0.094], ["Ge", 0.7602, 0.2392, 0.0934], ["Ge", 0.5089, 0.4938, 0.0958], ["Ge", 0.7467, 0.7543, 0.0973], ["Ge", 0.1229, 0.3861, 0.0499], ["Sn", 0.3722, 0.1082, 0.0449], ["Ge", 0.1104, 0.8552, 0.0519], ["Sn", 0.3959, 0.6394, 0.049], ["Ge", 0.6265, 0.3633, 0.051], ["Sn", 0.9242, 0.1289, 0.0368], ["Ge", 0.6427, 0.8715, 0.0461], ["Sn", 0.8704, 0.6223, 0.05], ["Ge", 0.9516, 0.3395, 0.0042], ["Ge", 0.196, 0.0059, 0.0077], ["Ge", 0.0035, 0.7281, 0.9948], ["Ge", 0.2331, 0.5368, 0.0084], ["Ge", 0.5178, 0.2348, 0.0014], ["Ge", 0.8058, 0.9597, 0.0024], ["Ge", 0.5122, 0.7718, 0.9936], ["Ge", 0.773, 0.4582, 0.0074], ["Al", 0.8963, 0.4564, 0.5357], ["O", 0.1396, 0.0557, 0.8637], ["O", 0.1393, 0.1823, 0.6856], ["O", 0.6237, 0.874, 0.8864], ["Al", 0.4071, 0.8592, 0.6462], ["O", 0.005, 0.3715, 0.5032], ["O", 0.4565, 0.4966, 0.7189], ["O", 0.6642, 0.1875, 0.506], ["Al", 0.9942, 0.6199, 0.5905], ["O", 0.0718, 0.2853, 0.7599], ["O", 0.4228, 0.1327, 0.6685], ["O", 0.6367, 0.4926, 0.7829], ["La", 0.9106, 0.7946, 0.7564], ["Al", 0.6922, 0.1282, 0.9264], ["La", 0.0656, 0.1081, 0.6208], ["Al", 0.0606, 0.4425, 0.7481], ["Al", 0.0565, 0.8341, 0.5574], ["O", 0.5616, 0.2511, 0.7992], ["O", 0.6557, 0.3943, 0.8677], ["O", 0.7555, 0.159, 0.5914], ["O", 0.2025, 0.7025, 0.9005], ["Al", 0.7722, 0.3066, 0.5982], ["O", 0.1573, 0.7619, 0.5211], ["O", 0.3782, 0.3524, 0.8828], ["O", 0.5152, 0.1782, 0.5862], ["O", 0.518, 0.7915, 0.5524], ["O", 0.7218, 0.87, 0.7325], ["O", 0.2965, 0.5087, 0.9573], ["O", 0.637, 0.1782, 0.9748], ["Al", 0.2128, 0.743, 0.6323], ["O", 0.7932, 0.3104, 0.8146], ["O", 0.2038, 0.8499, 0.8356], ["Al", 0.6526, 0.4944, 0.5478], ["La", 0.5528, 0.4287, 0.6485], ["O", 0.9968, 0.3889, 0.9541], ["O", 0.5092, 0.4532, 0.5166], ["Al", 0.0517, 0.7222, 0.8946], ["O", 0.1568, 0.4525, 0.8858], ["O", 0.4339, 0.2999, 0.9606], ["O", 0.1669, 0.6548, 0.6783], ["O", 0.1474, 0.6486, 0.5928], ["O", 0.1104, 0.3551, 0.6113], ["O", 0.1118, 0.8669, 0.6091], ["O", 0.6372, 0.6293, 0.489], ["Al", 0.402, 0.1195, 0.6124], ["Al", 0.0409, 0.2904, 0.8162], ["O", 0.5578, 0.6923, 0.9472], ["Al", 0.1822, 0.6436, 0.7378], ["O", 0.384, 0.8837, 0.7748], ["O", 0.7501, 0.5046, 0.9533], ["La", 0.5226, 0.4829, 0.9084], ["O", 0.414, 0.966, 0.6044], ["O", 0.591, 0.9206, 0.8095], ["Al", 0.2605, 0.3387, 0.6241], ["O", 0.7204, 0.845, 0.6389], ["Al", 0.6541, 0.9782, 0.7621], ["Al", 0.0148, 0.6199, 0.6813], ["Al", 0.3361, 0.4082, 0.7324], ["O", 0.7669, 0.0018, 0.9494], ["O", 0.0179, 0.5559, 0.5413], ["O", 0.7957, 0.7289, 0.9153], ["Al", 0.179, 0.9327, 0.7032], ["Al", 0.1322, 0.0871, 0.9213], ["O", 0.7928, 0.5652, 0.5572], ["O", 0.025, 0.6045, 0.7391], ["O", 0.5611, 0.6914, 0.7826], ["O", 0.9611, 0.5435, 0.6368], ["O", 0.2115, 0.9888, 0.9518], ["O", 0.36, 0.115, 0.8063], ["O", 0.8964, 0.9795, 0.6184], ["Al", 0.6804, 0.9903, 0.8513], ["O", 0.6214, 0.274, 0.6956], ["Al", 0.6518, 0.7383, 0.9038], ["O", 0.9766, 0.2962, 0.8733], ["O", 0.7008, 0.0867, 0.6702], ["O", 0.2724, 0.0398, 0.7255], ["Al", 0.239, 0.5592, 0.9102], ["Al", 0.6485, 0.3612, 0.8113], ["O", 0.1748, 0.56, 0.48], ["Al", 0.4911, 0.8088, 0.8061], ["O", 0.7392, 0.0638, 0.796], ["O", 0.9806, 0.0797, 0.9218], ["La", 0.4383, 0.9455, 0.903], ["O", 0.9541, 0.1563, 0.8188], ["O", 0.2076, 0.49, 0.7413], ["O", 0.5981, 0.0848, 0.8861], ["O", 0.9052, 0.3625, 0.5814], ["O", 0.046, 0.9643, 0.6814], ["O", 0.3569, 0.3972, 0.7967], ["O", 0.8597, 0.2084, 0.7319], ["O", 0.9341, 0.2204, 0.6571], ["O", 0.0048, 0.4454, 0.8035], ["Al", 0.7749, 0.2309, 0.6833], ["O", 0.3322, 0.9014, 0.4884], ["Al", 0.3352, 0.254, 0.9213], ["Al", 0.175, 0.6061, 0.5359], ["Al", 0.5625, 0.1356, 0.6914], ["O", 0.7669, 0.4071, 0.5061], ["O", 0.3656, 0.7296, 0.6175], ["Al", 0.3931, 0.0302, 0.7591], ["O", 0.8269, 0.0043, 0.8719], ["O", 0.7931, 0.2223, 0.9018], ["O", 0.9886, 0.9134, 0.7997], ["O", 0.4451, 0.8945, 0.9737], ["O", 0.8667, 0.5001, 0.877], ["O", 0.8133, 0.8278, 0.4957], ["Al", 0.7476, 0.0087, 0.6223], ["Al", 0.5091, 0.9362, 0.5617], ["O", 0.0048, 0.9501, 0.527], ["O", 0.2629, 0.6764, 0.789], ["O", 0.0135, 0.8676, 0.8931], ["O", 0.944, 0.7533, 0.6778], ["Al", 0.8942, 0.9397, 0.9191], ["O", 0.4136, 0.7837, 0.8531], ["Al", 0.2829, 0.7048, 0.8482], ["O", 0.3342, 0.5608, 0.8647], ["O", 0.6531, 0.9791, 0.5753], ["Al", 0.9313, 0.5614, 0.8288], ["O", 0.9187, 0.868, 0.975], ["O", 0.1464, 0.6616, 0.9988], ["Al", 0.96, 0.3834, 0.6392], ["O", 0.2678, 0.1866, 0.6097], ["O", 0.7845, 0.3621, 0.6514], ["Al", 0.2802, 0.413, 0.8454], ["O", 0.6201, 0.6278, 0.8666], ["O", 0.8172, 0.6416, 0.804], ["Al", 0.8319, 0.1795, 0.7863], ["Al", 0.6525, 0.797, 0.6872], ["Al", 0.6326, 0.1328, 0.5565], ["O", 0.3396, 0.1234, 0.8932], ["Al", 0.9754, 0.8691, 0.6433], ["Al", 0.2557, 0.141, 0.8458], ["Al", 0.0113, 0.2438, 0.7092], ["O", 0.0895, 0.1165, 0.0106], ["O", 0.6418, 0.6447, 0.6988], ["O", 0.3675, 0.2498, 0.7398], ["O", 0.3023, 0.3458, 0.6779], ["O", 0.5008, 0.0298, 0.5185], ["O", 0.5151, 0.8552, 0.6823], ["O", 0.5683, 0.5903, 0.5843], ["Al", 0.29, 0.1894, 0.6963], ["O", 0.0257, 0.6655, 0.8453], ["O", 0.2677, 0.8629, 0.6668], ["Al", 0.2461, 0.8266, 0.7832], ["O", 0.1899, 0.2769, 0.8364], ["O", 0.6479, 0.3773, 0.583], ["O", 0.1788, 0.2369, 0.9293], ["Al", 0.0782, 0.3438, 0.9112], ["O", 0.3352, 0.5952, 0.5437], ["Al", 0.8087, 0.3539, 0.8718], ["Al", 0.4427, 0.6737, 0.5734], ["Al", 0.0727, 0.9249, 0.8442], ["La", 0.7268, 0.7559, 0.5721], ["Al", 0.4193, 0.2579, 0.7915], ["Al", 0.9099, 0.1423, 0.8753], ["Al", 0.3728, 0.4446, 0.547], ["Al", 0.8486, 0.591, 0.9229], ["O", 0.9379, 0.7587, 0.5827], ["O", 0.0049, 0.4004, 0.6964], ["O", 0.3824, 0.4117, 0.6016], ["O", 0.9882, 0.6517, 0.9408], ["O", 0.1545, 0.8161, 0.7403], ["O", 0.2398, 0.3816, 0.5338], ["Al", 0.6712, 0.6172, 0.8142], ["O", 0.5354, 0.0548, 0.7393], ["Al", 0.5655, 0.5807, 0.7408]]}, "structure_after_r2scan": {"lattice_angstrom": [[11.592, 0.0, 0.0], [0.0, 11.592, 0.0], [0.0, 0.0, 31.215]], "sites_fractional": [["Ge", 0.9255, 0.9449, 0.4776], ["Ge", 0.1104, 0.3154, 0.5499], ["Ge", 0.061, 0.4657, 0.4609], ["Ge", 0.2218, 0.7951, 0.4692], ["Ge", 0.4402, 0.989, 0.4661], ["Ge", 0.7287, 0.2877, 0.4729], ["Ge", 0.525, 0.5339, 0.465], ["Ge", 0.7277, 0.7411, 0.4557], ["Ge", 0.1548, 0.3387, 0.4104], ["Sn", 0.3334, 0.1591, 0.4213], ["Ge", 0.0882, 0.8844, 0.4183], ["Sn", 0.3451, 0.6341, 0.4284], ["Ge", 0.614, 0.3838, 0.4161], ["Sn", 0.8604, 0.1338, 0.4299], ["Ge", 0.5984, 0.8798, 0.416], ["Sn", 0.8895, 0.6013, 0.4221], ["Ge", 0.9984, 0.2416, 0.3721], ["Ge", 0.236, 0.9977, 0.3733], ["Ge", 0.9969, 0.7453, 0.3711], ["Ge", 0.2495, 0.4955, 0.3709], ["Ge", 0.4952, 0.2506, 0.3721], ["Ge", 0.742, 0.9997, 0.3746], ["Ge", 0.4881, 0.7436, 0.3721], ["Ge", 0.7471, 0.4946, 0.371], ["Ge", 0.125, 0.125, 0.3265], ["Ge", 0.375, 0.375, 0.3265], ["Ge", 0.125, 0.625, 0.3265], ["Ge", 0.375, 0.875, 0.3265], ["Ge", 0.625, 0.125, 0.3265], ["Ge", 0.875, 0.375, 0.3265], ["Ge", 0.625, 0.625, 0.3265], ["Ge", 0.875, 0.875, 0.3265], ["Ge", 0.0041, 0.9959, 0.2816], ["Ge", 0.2459, 0.2541, 0.2816], ["Ge", 0.0041, 0.4959, 0.2816], ["Ge", 0.2459, 0.7541, 0.2816], ["Ge", 0.5041, 0.9959, 0.2816], ["Ge", 0.7459, 0.2541, 0.2816], ["Ge", 0.5041, 0.4959, 0.2816], ["Ge", 0.7459, 0.7541, 0.2816], ["Ge", 0.125, 0.375, 0.2336], ["Sn", 0.375, 0.125, 0.2336], ["Ge", 0.125, 0.875, 0.2336], ["Sn", 0.375, 0.625, 0.2336], ["Ge", 0.625, 0.375, 0.2336], ["Sn", 0.875, 0.125, 0.2336], ["Ge", 0.625, 0.875, 0.2336], ["Sn", 0.875, 0.625, 0.2336], ["Ge", 0.0041, 0.2541, 0.1857], ["Ge", 0.2459, 0.9959, 0.1857], ["Ge", 0.0041, 0.7541, 0.1857], ["Ge", 0.2459, 0.4959, 0.1857], ["Ge", 0.5041, 0.2541, 0.1857], ["Ge", 0.7459, 0.9959, 0.1857], ["Ge", 0.5041, 0.7541, 0.1857], ["Ge", 0.7459, 0.4959, 0.1857], ["Ge", 0.125, 0.125, 0.1408], ["Ge", 0.375, 0.375, 0.1408], ["Ge", 0.125, 0.625, 0.1408], ["Ge", 0.375, 0.875, 0.1408], ["Ge", 0.625, 0.125, 0.1408], ["Ge", 0.875, 0.375, 0.1408], ["Ge", 0.625, 0.625, 0.1408], ["Ge", 0.875, 0.875, 0.1408], ["Ge", 0.0063, 0.9972, 0.0956], ["Ge", 0.2488, 0.251, 0.0933], ["Ge", 0.006, 0.5, 0.0979], ["Ge", 0.2488, 0.7537, 0.0968], ["Ge", 0.5085, 0.993, 0.0937], ["Ge", 0.7547, 0.2449, 0.095], ["Ge", 0.507, 0.4956, 0.0965], ["Ge", 0.7462, 0.7545, 0.0971], ["Ge", 0.1247, 0.3849, 0.049], ["Sn", 0.3711, 0.1092, 0.0437], ["Ge", 0.1113, 0.8539, 0.0485], ["Sn", 0.3938, 0.6395, 0.0477], ["Ge", 0.6237, 0.3644, 0.0495], ["Sn", 0.9387, 0.1237, 0.0277], ["Ge", 0.6414, 0.8732, 0.046], ["Sn", 0.8691, 0.6221, 0.0499], ["Ge", 0.9528, 0.3419, 0.004], ["Ge", 0.2111, 0.9925, 0.0029], ["Ge", 0.998, 0.7263, 0.9939], ["Ge", 0.2306, 0.5377, 0.0071], ["Ge", 0.5155, 0.236, 0.0005], ["Ge", 0.8027, 0.9598, 0.0008], ["Ge", 0.5116, 0.7739, 0.9939], ["Ge", 0.7733, 0.4589, 0.0072], ["Al", 0.8889, 0.4621, 0.5347], ["O", 0.1333, 0.0606, 0.8677], ["O", 0.136, 0.1878, 0.6847], ["O", 0.6161, 0.8746, 0.8851], ["Al", 0.4022, 0.8664, 0.6457], ["O", 0.9938, 0.3768, 0.5008], ["O", 0.4506, 0.5006, 0.719], ["O", 0.6705, 0.1839, 0.5057], ["Al", 0.9961, 0.6217, 0.5898], ["O", 0.0709, 0.2903, 0.7595], ["O", 0.4211, 0.1447, 0.6667], ["O", 0.6302, 0.4954, 0.7829], ["La", 0.9085, 0.8003, 0.7587], ["Al", 0.6873, 0.1271, 0.9251], ["La", 0.0627, 0.1141, 0.6212], ["Al", 0.0573, 0.4481, 0.7484], ["Al", 0.0541, 0.8331, 0.5558], ["O", 0.5541, 0.2546, 0.7991], ["O", 0.651, 0.3966, 0.8677], ["O", 0.7542, 0.1679, 0.5932], ["O", 0.1964, 0.7052, 0.9], ["Al", 0.7699, 0.3152, 0.5993], ["O", 0.1543, 0.7591, 0.52], ["O", 0.3725, 0.358, 0.8829], ["O", 0.5072, 0.1778, 0.5799], ["O", 0.52, 0.8017, 0.5522], ["O", 0.7166, 0.8699, 0.7317], ["O", 0.2952, 0.5109, 0.9561], ["O", 0.6325, 0.1766, 0.9737], ["Al", 0.2095, 0.746, 0.6315], ["O", 0.7876, 0.3134, 0.8138], ["O", 0.2005, 0.8551, 0.8363], ["Al", 0.6463, 0.4975, 0.5486], ["La", 0.5565, 0.448, 0.6513], ["O", 0.9967, 0.3934, 0.954], ["O", 0.5076, 0.4589, 0.5163], ["Al", 0.0462, 0.7236, 0.8935], ["O", 0.1511, 0.4559, 0.8854], ["O", 0.4315, 0.3034, 0.9603], ["O", 0.1618, 0.6609, 0.6777], ["O", 0.1482, 0.6484, 0.5915], ["O", 0.1072, 0.3662, 0.6112], ["O", 0.1049, 0.8654, 0.6081], ["O", 0.6324, 0.6383, 0.4851], ["Al", 0.3988, 0.1289, 0.611], ["Al", 0.0371, 0.293, 0.8158], ["O", 0.5552, 0.6933, 0.9476], ["Al", 0.1784, 0.6501, 0.7377], ["O", 0.3787, 0.8888, 0.7745], ["O", 0.7481, 0.5047, 0.9533], ["La", 0.5169, 0.4851, 0.9086], ["O", 0.4106, 0.974, 0.6039], ["O", 0.5872, 0.9236, 0.8079], ["Al", 0.2578, 0.3477, 0.6255], ["O", 0.7129, 0.8492, 0.6388], ["Al", 0.6494, 0.9812, 0.7605], ["Al", 0.0099, 0.6269, 0.6816], ["Al", 0.3307, 0.4121, 0.7336], ["O", 0.7575, 0.9969, 0.9478], ["O", 0.0139, 0.5558, 0.5406], ["O", 0.7902, 0.7308, 0.9136], ["Al", 0.1776, 0.9379, 0.7028], ["Al", 0.1196, 0.0882, 0.9294], ["O", 0.7843, 0.5697, 0.5549], ["O", 0.0208, 0.6107, 0.739], ["O", 0.557, 0.6958, 0.7822], ["O", 0.957, 0.5509, 0.6365], ["O", 0.223, 0.9817, 0.9465], ["O", 0.3487, 0.1185, 0.8061], ["O", 0.8918, 0.9812, 0.618], ["Al", 0.6728, 0.9911, 0.8506], ["O", 0.6198, 0.2832, 0.6944], ["Al", 0.6453, 0.7401, 0.9033], ["O", 0.9712, 0.2978, 0.8731], ["O", 0.696, 0.0929, 0.6707], ["O", 0.2714, 0.0455, 0.7238], ["Al", 0.2337, 0.5622, 0.9097], ["Al", 0.6425, 0.3633, 0.8115], ["O", 0.1658, 0.5671, 0.4767], ["Al", 0.4858, 0.8131, 0.8059], ["O", 0.7358, 0.0669, 0.7934], ["O", 0.9688, 0.0774, 0.9216], ["La", 0.4298, 0.9489, 0.9035], ["O", 0.9497, 0.1596, 0.8179], ["O", 0.2034, 0.4969, 0.7411], ["O", 0.5926, 0.0866, 0.8849], ["O", 0.9018, 0.3697, 0.5809], ["O", 0.0461, 0.9725, 0.6802], ["O", 0.3487, 0.3999, 0.7964], ["O", 0.8576, 0.2145, 0.7312], ["O", 0.9315, 0.2281, 0.6564], ["O", 0.9997, 0.4481, 0.8031], ["Al", 0.772, 0.2379, 0.6833], ["O", 0.3251, 0.8999, 0.4851], ["Al", 0.332, 0.2577, 0.9212], ["Al", 0.1759, 0.5957, 0.5354], ["Al", 0.5579, 0.1457, 0.692], ["O", 0.7594, 0.4114, 0.5051], ["O", 0.3624, 0.7374, 0.6162], ["Al", 0.3883, 0.0355, 0.7593], ["O", 0.8201, 0.0039, 0.8699], ["O", 0.7876, 0.2221, 0.9006], ["O", 0.9943, 0.9209, 0.7991], ["O", 0.4377, 0.8936, 0.975], ["O", 0.8612, 0.5018, 0.8762], ["O", 0.8116, 0.8356, 0.4922], ["Al", 0.7432, 0.0104, 0.6242], ["Al", 0.5087, 0.9469, 0.5616], ["O", 0.0066, 0.9503, 0.5247], ["O", 0.2576, 0.6832, 0.7888], ["O", 0.0061, 0.8679, 0.892], ["O", 0.9392, 0.7601, 0.6776], ["Al", 0.8846, 0.9365, 0.9173], ["O", 0.4093, 0.7869, 0.8528], ["Al", 0.2782, 0.709, 0.8481], ["O", 0.3284, 0.5646, 0.864], ["O", 0.6526, 0.9879, 0.5754], ["Al", 0.9257, 0.5632, 0.8284], ["O", 0.9114, 0.8644, 0.9735], ["O", 0.1427, 0.6602, 0.9963], ["Al", 0.9554, 0.3917, 0.6403], ["O", 0.2644, 0.1977, 0.6078], ["O", 0.785, 0.372, 0.652], ["Al", 0.274, 0.417, 0.8454], ["O", 0.6138, 0.6293, 0.8664], ["O", 0.8117, 0.6437, 0.8034], ["Al", 0.8277, 0.1833, 0.7855], ["Al", 0.6454, 0.7981, 0.6872], ["Al", 0.6369, 0.1407, 0.5576], ["O", 0.3437, 0.13, 0.8923], ["Al", 0.9742, 0.8762, 0.6444], ["Al", 0.2486, 0.1433, 0.8481], ["Al", 0.0088, 0.2495, 0.7092], ["O", 0.0925, 0.0953, 0.9936], ["O", 0.6309, 0.6432, 0.6969], ["O", 0.3669, 0.253, 0.7396], ["O", 0.294, 0.3518, 0.6792], ["O", 0.4993, 0.0259, 0.5146], ["O", 0.5084, 0.856, 0.6821], ["O", 0.5637, 0.5968, 0.5836], ["Al", 0.2867, 0.1951, 0.6966], ["O", 0.0203, 0.668, 0.844], ["O", 0.2621, 0.8695, 0.6648], ["Al", 0.2399, 0.8335, 0.7836], ["O", 0.1846, 0.2797, 0.8369], ["O", 0.6437, 0.3819, 0.5841], ["O", 0.1756, 0.2388, 0.9292], ["Al", 0.0747, 0.3452, 0.9103], ["O", 0.3398, 0.6087, 0.541], ["Al", 0.8043, 0.3549, 0.8713], ["Al", 0.4421, 0.686, 0.5724], ["Al", 0.0713, 0.9321, 0.8457], ["La", 0.7264, 0.7615, 0.5724], ["Al", 0.4112, 0.2603, 0.7924], ["Al", 0.9055, 0.1423, 0.8744], ["Al", 0.3728, 0.46, 0.5492], ["Al", 0.843, 0.5929, 0.922], ["O", 0.9346, 0.7562, 0.578], ["O", 0.0014, 0.4064, 0.6966], ["O", 0.3804, 0.4197, 0.6027], ["O", 0.9826, 0.6524, 0.9395], ["O", 0.1523, 0.8213, 0.7394], ["O", 0.2244, 0.4239, 0.5379], ["Al", 0.6658, 0.6196, 0.8142], ["O", 0.5301, 0.0592, 0.7383], ["Al", 0.5584, 0.5844, 0.7417]]}, "definitions": "The barrier for holes is the channel's valence edge less the insulator's, and that for electrons is the insulator's conduction edge less the channel's. By our own rule, the glass's valence edge passes over one filled level for every 20 anions, which in oxides usually puts it 0.2 to 0.7 eV under the highest, and with nitrogen can put it further. Its conduction edge passes over up to as many empty levels that are spread over fewer than ten atoms.", "notes_on_the_results": {"caveats": ["The channel has next to no gap in this calculation, and any that the real one has would lower the barrier for electrons."], "why_null": "Most of this design's stacks have no gap, so charge can cross their interfaces and pin the line-up. The mean barriers are left null, as are those of each stack with no gap."}, "run_times": ["r²SCAN and HSE06 on the channel's crystal in our DFT code (8 atoms): 55 s on 16 vCPUs (Intel Xeon).", "melt, quench and vibrations of the glass with PET-MAD, 6 runs (120 atoms): 2,777 to 2,895 s each on 4 vCPUs (AMD EPYC).", "r²SCAN relaxation of the glass in our DFT code, 6 runs (120 atoms): 106 to 367 s each on 16 vCPUs (AMD EPYC, Intel Xeon).", "levels of the glass in our DFT code, once with HSE06 and twice with dielectric-dependent PBE0, 6 runs (120 atoms): 172 to 497 s each on 16 vCPUs (AMD EPYC, Intel Xeon).", "melt and quench of the insulator on the channel with PET-MAD, 10 runs (254 atoms): 532 to 3,785 s each on 16 vCPUs (AMD EPYC, Intel Xeon).", "r²SCAN relaxation of the stack in our DFT code, 10 runs (254 atoms): 186 to 644 s each on 16 vCPUs (AMD EPYC, Intel Xeon)."]}